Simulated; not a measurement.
{"formula": "Cs2KAgO2", "space_group": "Pnnm", "property": "relaxed structure and formation energy", "method": {"name": "r²SCAN+rVV10", "program": "dft"}, "notes": ["The hull is built from a list of measured and predicted phases of these elements, in the same method. Most of those were relaxed by a learned potential and then loosely by DFT, which in a few left the potential's cell as it was.", "In our tests the cohesive energies of 22 transition metals missed by 0.4 eV per atom on average, and a compound carries its elements' errors in proportion.", "The formation energy is relative to bcc Cs, bcc K, fcc Ag and O₂ molecules.", "Our list of phases has no other structure of this formula, so none was compared.", "r²SCAN+rVV10 puts Cu's and Ag's filled d levels too high, so such a compound's gap is typically 0.8 to 1.5 eV too narrow, and can close."], "values": {"formation_energy_eV_per_atom": -1.053, "energy_above_hull_meV_per_atom": 48, "cohesive_energy_eV_per_atom": 2.94, "band_gap_eV": 2.2, "gap_is_direct": false, "least_direct_gap_eV": 2.4, "density_g_per_cm3": 4.89, "volume_Å3_per_atom": 25.17, "magnetic_order": "none", "dimensions_of_bonding": 3, "is_polar": false, "nearest_neighbours_Å": {"Ag–O": 2.03, "K–O": 2.82, "Cs–O": 2.83}, "neighbours": {"Cs": "3 O (2 at 2.83 and 1 at 2.91 Å) [CsO₃, with angles of 96 and 125°]", "K": "4 O at 2.82 Å [KO₄ square, angles 84 to 96°]", "Ag": "2 O at 2.03 Å (180° apart)", "O": "1 Ag at 2.03 Å, 2 K at 2.82 Å and 3 Cs (2 at 2.83 and 1 at 2.91 Å) [OAgK₂Cs₃ octahedron, angles 78 to 102°]"}, "shortest_distances_of_other_pairs_Å": {"Cs–K": 3.62, "Cs–Ag": 3.63, "K–Ag": 3.8, "Cs–Cs": 3.8}, "lowest_mixture_of_other_formulas": [{"formula": "Cs3AgO2", "space_group": "P2_1/c", "share_of_atoms": 0.5, "formation_energy_eV_per_atom": -1.097, "structure_is_by_analogy": true}, {"formula": "CsK2AgO2", "space_group": "Pnma", "share_of_atoms": 0.5, "formation_energy_eV_per_atom": -1.104, "structure_is_by_analogy": true}], "energy_above_that_mixture_meV_per_atom": 48}, "structure": {"cell": {"a": 6.346, "b": 11.361, "c": 4.189}, "sites": [["Cs", "4g", 0.3604, 0.2523, 0], ["K", "2a", 0, 0, 0], ["Ag", "2c", 0, 0.5, 0], ["O", "4g", 0.264, 0.6006, 0]], "relaxed_in": "r²SCAN+rVV10", "before_relaxation": {"source": "a calculated one, made by putting other elements into a structure from the Materials Project or the Crystallography Open Database and relaxing it with the learned potential PET-OMat", "space_group": "Pnnm", "cell": {"a": 6.421, "b": 11.895, "c": 4.371}, "sites": [["Cs", "4g", 0.3788, 0.2431, 0], ["K", "2a", 0, 0, 0], ["Ag", "2c", 0, 0.5, 0], ["O", "4g", 0.2557, 0.603, 0]]}}, "notes_on_the_results": {"notes": ["DFT reaches this structure both by itself and after a learned potential has taken the relaxation's first steps. No distortion of lower symmetry was looked for, except any that an order of spins or orbitals brings, so the crystal may be unstable against one.", "No moments survive from a start with parallel spins.", "The band gap is indirect, from the zone-boundary point k = (0, 0.5, 0.5) to Γ. The least direct gap lies at Γ. Here k is in the reciprocal axes of the conventional cell."], "on_the_method": {"known_error": "On compounds with a large volume per atom in our tests, it missed measured formation enthalpies by 0.06 eV per atom and volumes by 1.7% on average. Its competing phases and elements may have used any of our builds. Put on one zero, their energies agreed within 0.13 meV per atom in nine of ten, but about one magnetic run in fifty ended in another state."}}, "run_times": {"relaxation_and_ground_state": ["r²SCAN+rVV10 single point, 3 runs (12 atoms): from 16 s (120 k-points) to 23 s (30 k-points, spin-polarised) on 4 vCPUs (Intel Xeon), summing to 60 s.", "r²SCAN+rVV10 relaxation, 2 runs (12 atoms): 17 s (24 k-points, 5 steps) and 32 s (30 k-points, 7 steps) on 4 vCPUs (Intel Xeon).", "r²SCAN+rVV10 single point with band energies (12 atoms, 30 k-points, bands at 73 k-points): 14 s on 16 vCPUs (Intel Xeon).", "r²SCAN+rVV10 single point with band energies, 2 runs (12 atoms, 30 k-points): 14 s (bands at 15 k-points) and 21 s (bands at 34 k-points) on 4 vCPUs (Intel Xeon).", "Together these used 13 vCPU-minutes."]}}